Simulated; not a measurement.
{"formula": "Ba2MnScS5", "space_group": "Cmc2_1", "property": "surface energy and band edges", "of": {"face": "(0 1 0)", "termination": "S, with S at 0.60 Å and Mn at 0.99 Å beneath it as cut"}, "method": {"name": "r²SCAN+rVV10 on a slab, with HSE06 for the band edges that are marked so", "program": "dft", "known_error": "Magnets with a gap are untested, and on ten faces of other crystals ionisation energies were on average 0.8 eV too low in r²SCAN and 0.4 eV off in HSE06, and up to 1.7 and 1.1 too low."}, "notes": ["The slab was started in the crystal's magnetic order, and no other was tried at the face.", "The band edges given are the crystal's own.", "The surface stress is rough: in our test on one face of a metal, it went from 0.8 to 1.9 N/m with the mesh and the thickness.", "The moments are sizes, for each element's outermost atoms, however deep those lie. Each is within a sphere whose radius is about 0.4 of its atom's shortest bond, so a change in that bond at the face changes the value by that alone.", "The cut parts a slightly buckled plane of atoms, and a face that ends in the whole plane can have very different values.", "The slab's atoms weren't shaken in DFT, so any distortion that orders the orbitals at the face may have been missed. In our tests with a U on six faces whose ions have a choice of orbitals, shaking lowered two surface energies, by 12 and 23%.", "The slab is bare and stoichiometric. A learned potential (PET-OMat) chose its cut and starting positions, from which r²SCAN+rVV10 relaxed it, with its middle held. A reconstruction may have been missed.", "The remaining notes are on the crystal's structure and ground state.", "Without a U, the gap in r²SCAN+rVV10 of a compound with moments on an open d shell can be several times too narrow.", "r²SCAN+rVV10 can choose the wrong magnetic order, or give one to a crystal that really has none."], "caution": "Some of these results are doubtful; see the notes after them.", "values": {"surface_energy_J_per_m2": 0.62, "ionisation_energy_eV": 5.33, "electron_affinity_eV": 5.03, "ionisation_energy_hse06_eV": 5.9, "electron_affinity_hse06_eV": 4.95, "work_function_eV": 5.15, "gap_at_face_eV": 0.0, "tensile_surface_stress_averaged_over_directions_N_per_m": -0.1, "outer_atoms_move_out_from_slab_middle_A": {"S": 0.02}, "moment_within_spheres_of_topmost_atoms_μB": {"Mn": 3.12}, "their_moment_within_spheres_in_the_crystal_μB": {"Mn": 3.41}}, "structure": {"cell": {"a": 4.081, "b": 17.463, "c": 12.451}, "sites": [["Ba", "4a", 0, 0.1255, 0], ["Ba", "4a", 0, 0.1276, 0.3622], ["Mn", "4a", 0, 0.4394, 0.2486], ["Sc", "4a", 0, 0.2004, 0.6684], ["S", "4a", 0, 0.0382, 0.6701], ["S", "4a", 0, 0.3085, 0.0388], ["S", "4a", 0, 0.3123, 0.3121], ["S", "4a", 0, 0.3396, 0.6799], ["S", "4a", 0, 0.4964, 0.4075]], "relaxed_in": "r²SCAN+rVV10", "starting_structure": "a calculated one from the Alexandria database", "slab": {"atoms": 108, "thickness_A": 26.2, "surface_cell": {"a": 8.16, "b": 12.45, "gamma": 90.0}}}, "ground_state": {"method": "r²SCAN+rVV10", "program": "dft", "energy_above_hull_meV_per_atom": 63, "magnetic_order": "antiferromagnetic"}, "notes_on_the_results": {"notes": ["The slab has next to no gap. That may be because its faces have states of their own, but also because its d or f electrons have filled other orbitals than in the crystal, so all its values are doubtful.", "HSE06 was run on a mesh that is coarse for a slab with no gap, so its band edges are less sure.", "The surface stress isn't converged with thickness: a thinner slab gives 0.4 N/m.", "The cut breaks 11.8 Ba–S (3.12 to 3.56 Å) bonds per nm², besides 3.9 Ba–S (3.75 Å) contacts, for the two new faces together."]}, "run_times": {"this_property": ["The learned potential PET-OMat, first guess at the structure, which DFT may not use (36 atoms): 11 s on 4 vCPUs (AMD EPYC).", "The learned potential PET-OMat, screening and relaxations of candidate slabs, 4 runs: from 2.0 min (at most 96 atoms, 1 face) to 3.8 min (at most 200 atoms, 6 faces) on 16 vCPUs, summing to 12 min.", "r²SCAN+rVV10 relaxation in a fixed cell, 8 runs (spin-polarised, cell with vacuum): from 2.6 min (36 atoms, 9 k-points, 6 steps) to 11 min (72 atoms, 25 k-points, 6 steps) on 16 vCPUs, summing to 44 min.", "r²SCAN+rVV10 relaxation in a fixed cell (108 atoms, 15 k-points, spin-polarised, cell with vacuum, 8 steps): 16 min on 32 vCPUs (Intel Xeon).", "r²SCAN+rVV10 single point, 16 runs (spin-polarised): from 39 s (72 atoms, 6 k-points, cell with vacuum) to 11 min (36 atoms, 49 k-points, cell with vacuum) on 16 vCPUs, summing to 69 min.", "r²SCAN+rVV10 single point, 3 runs (108 atoms, spin-polarised, cell with vacuum): from 8.0 min (35 k-points) to 13 min (28 k-points) on 32 vCPUs (Intel Xeon), summing to 33 min.", "r²SCAN+rVV10 single point with band energies (108 atoms, 35 k-points, bands at 14 k-points, spin-polarised, cell with vacuum): 17 min on 32 vCPUs (Intel Xeon).", "r²SCAN+rVV10 single point with band energies, 2 runs (36 atoms, bands at 1 k-point, spin-polarised): 11 s (8 k-points) and 11 s (24 k-points) on 16 vCPUs.", "HSE06 single point with band energies, 2 runs (36 atoms, 8 k-points, bands at 3 k-points, spin-polarised): 2.0 to 2.3 min each on 32 vCPUs (Intel Xeon).", "PBEsol+U single point, 2 runs (36 atoms, 4 k-points, spin-polarised): 20 to 25 s each on 4 vCPUs (AMD EPYC).", "PBEsol+U search for the lowest filling of the orbitals (36 atoms, 4 k-points, spin-polarised, light settings): 25 s on 4 vCPUs (AMD EPYC).", "HSE06 single point (72 atoms, 6 k-points, spin-polarised, cell with vacuum): 28 min on 32 vCPUs (Intel Xeon).", "HSE06 single point (36 atoms, 9 k-points, spin-polarised, cell with vacuum): 5.4 min on 16 vCPUs (AMD EPYC).", "Together these used 87 vCPU-hours.", "These runs were for 4 cuts of its faces together."]}}